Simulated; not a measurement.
{"formula": "CrRhTiO6", "space_group": "P4_2nm", "property": "Bader charges", "method": {"name": "r²SCAN+U (U = 1 eV on Cr and 1.4 eV on Ti), with Bader's analysis of the density", "program": "our DFT code", "known_error": "In our tests on over 100 crystals, our DFT code's and VASP's mean charges of an element differed by 0.01 e in the median, and by about 0.3 e at most, in perchlorates, where our DFT code's match a calculation with all the electrons."}, "notes": ["A Bader charge is not an oxidation state: in a salt it's usually smaller, and in an alloy it also counts how the atoms share the space.", "Our own script averages the atoms' charges, and gives any maximum of the density on a bond between two like atoms of a non-metal or metalloid to those atoms.", "Electrons between the atoms, as in an electride, count as an atom's unless the density has a maximum there.", "The remaining notes are on the crystal's structure and ground state.", "r²SCAN+U can choose the wrong magnetic order, or give one to a crystal that really has none."], "caution": "The crystal's structure or ground state is in some doubt; see the notes after the results.", "structure": {"cell": {"a": 4.522, "c": 8.95}, "sites": [["Cr", "2a", 0, 0, 0], ["Rh", "2a", 0, 0, 0.3359], ["Ti", "2a", 0, 0, 0.667], ["O", "4c", 0.1945, 0.1945, 0.1648], ["O", "4c", 0.1952, 0.1952, 0.8361], ["O", "4c", 0.2024, 0.2024, 0.5046]], "relaxed_in": "r²SCAN+U (U = 1 eV on Cr and 1.4 eV on Ti)", "starting_structure": "a calculated one from the Alexandria database"}, "values": {"mean_charges_e": {"Cr": 2.06, "Rh": 1.74, "Ti": 2.41, "O": -1.03}, "mean_basin_volumes_Å3": {"Cr": 7.0, "Rh": 10.6, "Ti": 6.8, "O": 11.2}}, "ground_state": {"method": "r²SCAN+U", "program": "our DFT code", "energy_above_hull_meV_per_atom": 53, "magnetic_order": "ferrimagnetic"}, "notes_on_the_results": {"notes": ["The remaining notes are on the crystal's structure and ground state.", "The crystal comes out as a metal with its U, which suits insulators: a U favours moments, and an order of charges or orbitals that would open a gap can be missed.", "The ground state leaves out spin–orbit coupling, which is strong on Rh, and can change or remove the moments, and with them the order and any gap."]}, "run_times": {"this_property": ["Our DFT code, r²SCAN+U single point with Bader charges (18 atoms, 486 k-points, spin-polarised): 52 s on 16 vCPUs (AMD EPYC)."]}}